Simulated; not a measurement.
{"formula": "Li2Ce2Ge3", "space_group": "Cmcm", "property": "electric field gradients and quadrupole couplings", "method": {"name": "r²SCAN", "program": "dft", "known_error": "In our tests on 74 crystals, none a known magnet or with a U, 83 quadrupole couplings lay typically 10% from the measured ones, but small ones can be far off, and in four salts with nearly degenerate d orbitals Fe's Mössbauer splittings were mostly 1.6 to 3 times too large."}, "notes": ["The gradients are for atoms at rest. Vzz is the tensor's principal value of largest size. A coupling is the size of eQVzz/h, for the isotope's tabulated quadrupole moment Q (Stone, IAEA, INDC(NDS)-0833, 2021). A site's number counts its element's sites in the structure's order.", "Spin–orbit coupling is left out, which can move the gradients at and beside Ce. In our tests it moved some heavy elements' by next to nothing, and Bi's in Bi₂Se₃ by over half.", "The remaining notes are on the crystal's structure and ground state.", "r²SCAN leaves the 4f electron of trivalent Ce at the Fermi level, which can make an insulator a metal. A partly filled 4f shell has several states in r²SCAN, and a calculation can end in one that is up to 0.1 eV per atom above the lowest.", "r²SCAN can give a metal moments that are too large, or that the real one lacks, and can choose the wrong order."], "caution": "Some of these results are doubtful; see the notes after them.", "values": {"sites": {"Li": {"Vzz_1e21_V_per_m2": -0.07, "asymmetry": 0.63, "Vzz_axis": "along a", "isotope": "7Li", "quadrupole_coupling_size_MHz": 0.063, "highest_NQR_line_MHz": 0.034}, "Ce1": {"Vzz_1e21_V_per_m2": null}, "Ce2": {"Vzz_1e21_V_per_m2": null}, "Ge1": {"Vzz_1e21_V_per_m2": 6.94, "asymmetry": 0.12, "isotope": "73Ge", "quadrupole_coupling_size_MHz": 32.9, "highest_NQR_line_MHz": 5.47}, "Ge2": {"Vzz_1e21_V_per_m2": -9.54, "asymmetry": 0.65, "isotope": "73Ge", "quadrupole_coupling_size_MHz": 45.2, "highest_NQR_line_MHz": 7.27}}}, "structure": {"cell": {"a": 4.498, "b": 18.804, "c": 6.949}, "sites": [["Li", "8f", 0, 0.1903, 0.0614], ["Ce", "4c", 0, 0.3413, 0.25], ["Ce", "4c", 0, 0.5521, 0.25], ["Ge", "4c", 0, 0.7202, 0.25], ["Ge", "8f", 0, 0.0612, 0.5689]], "relaxed_in": "r²SCAN", "starting_structure": "a measured one from the Crystallography Open Database"}, "ground_state": {"method": "r²SCAN", "program": "dft", "energy_above_hull_meV_per_atom": 0, "magnetic_order": "antiferromagnetic", "kind_of_order_is_decided_in_this_method": false}, "notes_on_the_results": {"notes": ["In 10²¹ V/m², Vzz comes out as +7.43 (asymmetry 0.03) at Ce1 and −3.2 (asymmetry 0.95) at Ce2. That isn't given as a value, since the f shell may be partly filled, and this calculation can't be relied on for which of its orbitals are filled.", "At Ge1 and Ge2, a coarser mesh of k-points may change the gradient by up to a quarter, or by 0.04 × 10²¹ V/m² where it is small.", "The gradients are those of the magnetic state, whose order, uneven filling of the orbitals or slight distortion can give a site a gradient or an asymmetry that the structure's symmetry forbids. Where it makes a site's atoms differ, the largest is given. Vzz runs from −0.065 to −0.061 at Li. An NQR line leaves out the hyperfine field of that order, which would split it.", "Where the asymmetry is near 1, Vzz's sign and axis say little.", "The remaining notes are on the crystal's structure and ground state.", "The magnetic order is undecided, since the states that were compared may fill their orbitals differently.", "In its magnetic order, a distortion shifts atoms by up to 0.02 Å, which is averaged out in the structure that is given."]}, "run_times": {"this_property": ["r²SCAN single point with electric field gradients, with its SCF unconverged, 2 runs (28 atoms, 192 k-points, spin-polarised): 13 to 22 min each on 16 vCPUs (AMD EPYC).", "r²SCAN single point with electric field gradients (28 atoms, 192 k-points, spin-polarised): 80 min on 32 vCPUs (AMD EPYC).", "r²SCAN single point with electric field gradients (28 atoms, 100 k-points, spin-polarised): 72 min on 16 vCPUs (AMD EPYC).", "Together these used 71 vCPU-hours."]}}